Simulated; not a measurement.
{"formula": "CrBr3", "space_group": "R-3", "property": "relaxed structure and ground state", "method": {"name": "revPBE+D3", "program": "dft", "in_general": "The crystal is relaxed with density functional theory in a plane-wave PAW code, using revPBE+D3, with spin. That is revPBE, a GGA functional, with the D3(BJ) correction for dispersion forces. DFT starts from a learned potential's guess (PET-MAD or PET-OMat) where that lies near the starting structure, and from the starting structure too where the guess goes far. A few collinear magnetic orders are tried wherever a moment survives, and the relaxation keeps the starting symmetry unless such an order lowers it. All this is at 0 K, for perfectly ordered crystals, without zero-point energy, spin–orbit coupling or a Hubbard U.", "caveats": ["It is sometimes given in P3, a subgroup of this structure's R-3."]}, "caution": "Some of these results are doubtful; see the notes after them.", "values": {"volume_Å3_per_atom": 25.36, "density_g_per_cm3": 4.78, "formation_energy_eV_per_atom": -0.847, "band_gap_eV": 1.43, "least_direct_gap_eV": 1.5, "magnetic_order": "ferromagnetic", "net_spin_moment_μB_per_formula_unit": 3.0, "largest_atomic_spin_moment_μB": 2.79}, "structure": {"cell": {"a": 6.269, "c": 17.881}, "sites": [["Cr", "6c", 0, 0, 0.1663], ["Br", "18f", -0.0139, 0.3205, 0.0865]], "relaxed_in": "revPBE+D3", "starting_structure": "a measured one from the Crystallography Open Database", "before_relaxation": {"space_group": "R-3", "cell": {"a": 6.26, "c": 18.2}, "sites": [["Cr", "6c", 0, 0, 0.1667], ["Br", "18f", 0, 0.3333, 0.0887]]}}, "measured": ["Measured at an unlisted temperature: a = 6.260 Å and c = 18.200 Å (Kongelige Norske Videnskapers Selskab, Forhandlinger 5, 42, 1932; COD 1010151). Cells that old were often given in kX units, and so may be 0.2% too short. The relaxed volume is 1.5% smaller. In the measured cell, the relaxed fractional coordinates put every atom within 0.10 Å of its measured place."], "notes_on_the_results": {"notes": ["Relaxed CrBr₃: space group R-3, 8 atoms in the primitive cell, 25.36 Å³ per atom, 4.78 g/cm³", "Neighbours: Cr has 6 Br at 2.50 Å [CrBr₆ octahedron]. Br has 2 Cr at 2.50 Å (93° apart). The shortest Cr–Cr distance is 3.62 Å.", "The strongest bonds, judged by their lengths, form layers, and the shortest contact between those is Br–Br at 3.71 Å.", "DFT ends in this structure both from the starting structure and from a learned potential's guess.", "Formation energy: −0.847 eV per atom, from antiferromagnetic bcc Cr (space group Im-3m) and solid Br₂ (space group Cmce).", "D3's coefficients for Cr aren't steady in this crystal. As its lengths go from 85% to 102%, their change moves D3's energy by 142 meV per atom, by the program s-dftd3. In our tests of HSE06+D3, crystals in which it moved by over 8 meV per atom typically came out 2% larger in volume than in r²SCAN+rVV10, and others 3% smaller. So this cell and its energy may be false.", "Magnetism: ferromagnetic, with a net moment of 3.00 μB per formula unit (μ₀M = 0.345 T). The moments within atomic spheres, whose radii are about 0.4 of each atom's shortest bond and so grow with it, are Cr 2.79, Br −0.03 μB.", "This is the lowest state found from ten collinear starts. On the structure relaxed from parallel spins, rougher runs with fewer k-points give the states these energies in meV per Cr, by the share of Cr–Cr pairs that are opposed: parallel, 0; none at 3.62 Å and half at 5.95 Å, +1.3; none at 3.62 Å and all at 5.95 Å, +2.5; 1/3 at 3.62 Å and none at 5.95 Å, +6.1; all at 3.62 Å and all at 5.95 Å, +13.5. With the full k-points, and relaxed only where that promised a gain, the best other state of short period lies 2.5 meV per Cr higher. An order that turns over less often, as with two layers up and two down, or unevenly, as with one spin in four, lies closer to parallel spins, at +1.3 meV per Cr with the full k-points, but isn't counted as the best other state. The list leaves out further states, from +6.2 up.", "Band gap (revPBE+D3): 1.43 eV, indirect, from the zone-boundary point k = (0.5, 0, 0.5) to a point near k = (0.09, 0.27, 1.43). Both edges belong to the majority spin. The least direct gap within one spin is 1.50 eV, at a point near k = (0.31, 0.15, 0.99). Here k is in the reciprocal axes of the conventional cell."], "on_the_method": {"caveats": ["D3's coefficients for Cr aren't steady in this crystal. As its lengths go from 85% to 102%, their change moves D3's energy by 142 meV per atom, by the program s-dftd3. In our tests of HSE06+D3, crystals in which it moved by over 8 meV per atom typically came out 2% larger in volume than in r²SCAN+rVV10, and others 3% smaller. So this cell and its energy may be false.", "D3's coefficients change steeply with this crystal's size, which may have given it a false cell, energy, modulus or magnetic order."]}}, "run_times": {"this_calculation": ["revPBE+D3 single point, 13 runs: from 3 s (8 atoms, 50 k-points, light settings) to 9 s (32 atoms, 16 k-points, spin-polarised, light settings) on 4 vCPUs (AMD EPYC), summing to 85 s.", "revPBE+D3 relaxation, 3 runs (8 atoms, spin-polarised): from 7 s (4×4×4 k-mesh, 2 steps) to 13 s (50 k-points, 7 steps) on 4 vCPUs (AMD EPYC), summing to 29 s.", "revPBE+D3 relaxation, 4 runs (spin-polarised, 2 steps): from 5 s (8 atoms, 6×6×6 k-mesh) to 11 s (32 atoms, 64 k-points) on 16 vCPUs (AMD EPYC), summing to 27 s.", "revPBE+D3 single point with band energies, 2 runs (8 atoms, 256 k-points, spin-polarised): 5 s (bands at 69 k-points) and 6 s (bands at 64 k-points) on 16 vCPUs (AMD EPYC).", "revPBE+D3 single point with band energies (8 atoms, 256 k-points, bands at 30 k-points, spin-polarised): 11 s on 4 vCPUs (AMD EPYC).", "s-dftd3, D3 dispersion energies at several volumes (8 atoms): 1 s on 4 vCPUs (Intel Xeon).", "Together these used 19 vCPU-minutes."]}}